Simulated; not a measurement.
{"material": "GaN with Be on 8.33% of the cation sites and Ti on 8.33% of the cation sites, stress-free", "series": ["GaN with 4 X on cation sites and 4 Ti on cation sites, in a cell of 48 formula units, stress-free: the element X changes", "GaN with n Be on cation sites and n Ti on cation sites, in a cell of 48 formula units, stress-free: the number n changes", "GaN with 4 Be on cation sites and 4 X on cation sites, in a cell of 48 formula units, stress-free: the element X changes"], "method": "Plane-wave PAW DFT in our DFT code, with static nuclei, in a neutral periodic cell of 48 formula units, Ga40Be4Ti4N48. Structures were searched with the learned potential PET-MAD, which also proposed the steps, and relaxed on r²SCAN+rVV10's forces at the k-point (¼, ¼, ¼). Values in r²SCAN, PBEsol and LDA are each relaxed again in that functional, on its own lattice, and HSE06's are single points on the r²SCAN+rVV10 structures. Energies, gaps and charges are taken on four k-points that include Γ, after a search for lower electronic states, which also tries spin in the main method, and in the others if the gap is narrow. A gap is between the last filled and the first empty level there, a defect's included. The smooth cutoff is centred at 570 eV, or 510 eV in HSE06. The cell's size and c/a are free, and it keeps its hexagonal shape. The cations are in one fixed quasi-random arrangement. Coordinations are Hoppe's effective ones, with their weighted bond lengths. The dopants' and vacancies' sites aren't searched again in the reversed state, so it can differ in energy. Uniform reversal is a climbing elastic band on which the columns of atoms along c are held in step. The atoms are otherwise free. A barrier is its top over the starting state. That top wasn't tested for a second unstable direction, so a lower way may lie beside it. The polarisation is half the charge that a reversal moves along c, by Berry phases. Those phases, and the images' and the reversed state's energies, are at (¼, ¼, ¼). The steepest slope is the field along c at which the band's own path would run downhill throughout. Nothing is relaxed in a field, so it only estimates the intrinsic coercive field. Real films switch by nuclei and moving walls, at lower fields. The free path holds no atoms, and its barrier depends on the cell's size. It was searched with PET-MAD, on which its way between the saddles rests. The other methods have only the saddle that is highest in the main one.", "known_errors": ["The checks against measurements give mean differences, for r²SCAN+rVV10 unless another method is named. Our marks were set beforehand. A value's is in brackets, and changes between compositions or stresses have to be within 50% of their size, with 80% going the right way.", "The polarisation, against the remanent one of AlScN, AlBN, AlYN, AlGdN, GaScN and ZnMgO films: 7% off on 15 values (mark 10%); the changes are 37% off; 6 of 6 go the right way. This met our marks.", "The steepest slope of a uniform reversal's energy against its polarisation, in stress-free cells, against alloy films' coercive fields: 4.0 times as large on 9 values (mark 50%). This missed our marks. In clamped AlScN it's 6 times. Films switch by nuclei and moving walls.", "That slope's relative changes, against those of coercive fields: the changes are 39% off; 12 of 14 go the right way. This met our marks.", "Barriers have no measured values. Other dopants weren't checked, nor the effects of vacancies.", "VASP's r²SCAN+rVV10 differs by 1% on 6 barriers (of 228 meV per formula unit on average).", "In undoped crystals, on 24 barriers (of 409 meV per formula unit on average), the differences from the RPA are 3% for r²SCAN+rVV10, 4% for r²SCAN, 8% for PBEsol, 4% for LDA and 2% for HSE06.", "The free path is searched twice, the second time harder, and the lower sound one is kept. ", "Our DFT code warns that the Berry phases' mesh is coarse, but 2×2×4 k-points changed 7 polarisations by 0.2% at most.", "Another quasi-random arrangement of the dopants changed 12 uniform barriers by 4% on average, and 19 meV per formula unit at most."], "starting_state": {"r²SCAN+rVV10": {"a_A": 3.162, "c_A": 5.122, "c_over_a": 1.62, "mean_u": 0.378, "least_and_most_buckling_of_a_column_A": [0.58, 0.7], "volume_per_cation_site_A3": 22.17, "by_element": {"Ga": {"coordination": 4.0, "bond_A": 1.942, "bader_charge_e": 1.66}, "Be": {"coordination": 3.9, "bond_A": 1.814, "bader_charge_e": 1.73}, "Ti": {"coordination": 4.0, "bond_A": 1.92, "bader_charge_e": 2.04}, "N": {"coordination": 3.9, "bond_A": 1.928, "bader_charge_e": -1.7}}}, "gap_eV": {"r²SCAN+rVV10": 2.07, "HSE06": 2.93}}, "uniform_reversal": {"by the layered hexagonal structure": {"motion": "Each buckled layer flattens, and buckles the other way.", "barrier_meV_per_formula_unit": {"r²SCAN+rVV10": 373.2, "r²SCAN": 378.1, "PBEsol": 353.3, "LDA": 366.2, "HSE06": 373.7}, "polarisation_uC_per_cm2": {"r²SCAN+rVV10": 134.3, "r²SCAN": 133.7, "PBEsol": 134.1, "LDA": 136.8}, "steepest_slope_as_a_field_there_and_back_MV_per_cm": {"r²SCAN+rVV10": [31.0, 29.9], "r²SCAN": [30.1, 29.3], "PBEsol": [29.6, 28.4], "LDA": [31.1, 29.7]}, "reversed_state's_energy_meV_per_formula_unit": {"r²SCAN+rVV10": -2.1, "r²SCAN": -1.9, "PBEsol": -1.9, "LDA": -2.2}, "r²SCAN+rVV10": {"anions'_mean_travel_against_the_cations_A": 1.246, "effective_charge_of_an_anion_over_that_travel_e": -2.98, "images": {"charge_switched_uC_per_cm2": [0.0, 6.8, 18.9, 38.3, 64.5, 96.8, 132.5, 170.2, 203.3, 229.6, 249.0, 261.4, 268.6], "energy_meV_per_formula_unit": [0.0, 19.7, 71.5, 151.4, 250.5, 338.6, 373.3, 335.1, 243.5, 144.7, 66.7, 16.3, -2.1], "largest_force_left_eV_per_A": 0.05}}, "top": {"r²SCAN+rVV10": {"a_A": 3.271, "c_A": 4.705, "c_over_a": 1.439, "mean_u": 0.4982, "least_and_most_buckling_of_a_column_A": [0.0, 0.03], "volume_per_cation_site_A3": 21.8, "by_element": {"Ga": {"coordination": 3.5, "bond_A": 1.936, "bader_charge_e": 1.7}, "Be": {"coordination": 3.0, "bond_A": 1.74, "bader_charge_e": 1.74}, "Ti": {"coordination": 3.9, "bond_A": 1.937, "bader_charge_e": 2.06}, "N": {"coordination": 3.4, "bond_A": 1.912, "bader_charge_e": -1.73}}}, "gap_eV": {"r²SCAN+rVV10": 1.87, "HSE06": 2.8}}}}, "lowest_free_path_found": {"search": "PET-MAD relaxed 10 paths, towards 1 reversed state. The one that was kept, by its r²SCAN+rVV10 top, began as the route by the layered hexagonal structure, taken by single columns. It has 19 high summits in PET-MAD, of which r²SCAN+rVV10 refined 2.", "barrier_meV_per_formula_unit": {"r²SCAN+rVV10": 101.6, "r²SCAN": 95.9, "PBEsol": 95.3, "LDA": 101.7, "HSE06": 92.1}, "r²SCAN+rVV10": {"barrier_eV_per_cell": 4.88, "barrier_over_the_lowest_uniform_one": 0.27, "columns_at_the_top": {"under a fifth of the way": 13, "on their way": 1, "over four fifths of the way": 10}}, "top": {"r²SCAN+rVV10": {"a_A": 3.174, "c_A": 5.199, "c_over_a": 1.638, "mean_u": 0.4827, "least_and_most_buckling_of_a_column_A": [-0.71, 0.72], "volume_per_cation_site_A3": 22.69, "by_element": {"Ga": {"coordination": 3.9, "bond_A": 1.938, "bader_charge_e": 1.67}, "Be": {"coordination": 3.9, "bond_A": 1.811, "bader_charge_e": 1.73}, "Ti": {"coordination": 4.0, "bond_A": 1.916, "bader_charge_e": 2.04}, "N": {"coordination": 3.9, "bond_A": 1.923, "bader_charge_e": -1.7}}}, "gap_eV": {"r²SCAN+rVV10": 2.16, "HSE06": 3.06}}}, "changes": {"from": "GaN, stress-free", "the barrier to uniform reversal by the layered hexagonal structure, in meV per formula unit": {"r²SCAN+rVV10": -117.0, "r²SCAN": -117.3, "PBEsol": -114.8, "LDA": -120.8, "HSE06": -116.0, "methods_agree_on_the_sign": "yes"}, "the barrier on the lowest free path found, in meV per formula unit": {"r²SCAN+rVV10": -24.6, "r²SCAN": -24.1, "PBEsol": -23.2, "LDA": -24.9, "HSE06": -24.3, "methods_agree_on_the_sign": "yes"}, "the polarisation that reverses by the layered hexagonal structure, in μC/cm²": {"r²SCAN+rVV10": 0.1, "r²SCAN": 0.2, "PBEsol": 0.4, "LDA": 0.2, "methods_agree_on_the_sign": "too close to tell"}}, "r²SCAN+rVV10_structure_at_the_top_by_the_layered_hexagonal_structure": {"cell_A": [[9.813, 0.0, 0.0], [0.0, 11.331, 0.0], [0.0, 0.0, 9.411]], "fractional_positions": {"Ga": "0.9972 0.9969 0.9681; 0.1685 0.2497 0.9663; 0.0010 0.1647 0.2202; 0.1681 0.4145 0.2161; 0.0042 0.9963 0.4720; 0.1699 0.2431 0.4734; 0.0019 0.1647 0.7199; 0.1732 0.4184 0.7222; 0.9988 0.5010 0.9622; 0.1703 0.7494 0.9553; 0.0013 0.6688 0.2199; 0.1695 0.9187 0.2225; 0.0004 0.5003 0.4765; 0.1724 0.7552 0.4841; 0.0038 0.6684 0.7197; 0.1735 0.9163 0.7180; 0.3383 0.0004 0.9681; 0.5015 0.2480 0.9648; 0.3340 0.1631 0.2248; 0.4966 0.4132 0.2165; 0.4974 0.2467 0.4745; 0.3377 0.1676 0.7159; 0.3388 0.5033 0.9525; 0.4999 0.7566 0.9557; 0.4994 0.9220 0.2195; 0.4959 0.7578 0.4844; 0.4982 0.9186 0.7203; 0.8291 0.2430 0.9620; 0.6639 0.1625 0.2156; 0.6614 0.9997 0.4707; 0.8319 0.2481 0.4780; 0.6594 0.1668 0.7231; 0.8293 0.4156 0.7209; 0.6630 0.4985 0.9563; 0.8303 0.7556 0.9625; 0.8311 0.9202 0.2162; 0.6627 0.4985 0.4832; 0.8334 0.7509 0.4778; 0.6591 0.6640 0.7207; 0.8282 0.9202 0.7238", "Be": "0.3343 0.9988 0.4725; 0.4990 0.4160 0.7243; 0.3372 0.6649 0.7216; 0.6652 0.9982 0.9685", "Ti": "0.3317 0.6669 0.2215; 0.3363 0.5009 0.4873; 0.8334 0.4145 0.2181; 0.6663 0.6681 0.2194", "N": "0.0007 0.9987 0.2185; 0.1669 0.2499 0.2249; 0.9982 0.1651 0.4686; 0.1686 0.4157 0.4740; 0.0010 0.9970 0.7202; 0.1675 0.2511 0.7134; 0.0009 0.1666 0.9700; 0.1692 0.4199 0.9623; 0.0017 0.4997 0.2191; 0.1671 0.7510 0.2222; 0.0027 0.6681 0.4685; 0.1807 0.9230 0.4729; 0.9980 0.4991 0.7185; 0.1821 0.7412 0.7162; 0.9991 0.6684 0.9696; 0.1646 0.9136 0.9661; 0.3327 0.9997 0.1946; 0.4995 0.2473 0.2201; 0.3345 0.1523 0.4715; 0.4978 0.4162 0.4522; 0.3353 0.0023 0.7435; 0.4990 0.2657 0.7181; 0.3334 0.1706 0.9676; 0.4993 0.4167 0.9838; 0.3299 0.5004 0.2270; 0.5016 0.7527 0.2203; 0.3357 0.6665 0.4492; 0.4830 0.9225 0.4694; 0.3469 0.5076 0.7089; 0.4879 0.7441 0.7191; 0.3367 0.6675 0.9875; 0.5167 0.9215 0.9689; 0.6664 0.9994 0.2431; 0.8322 0.2490 0.2158; 0.6664 0.1701 0.4709; 0.8323 0.4173 0.4584; 0.6635 0.0009 0.6954; 0.8327 0.2498 0.7230; 0.6648 0.1529 0.9664; 0.8311 0.4150 0.9796; 0.6668 0.4994 0.2209; 0.8328 0.7508 0.2168; 0.6636 0.6672 0.4596; 0.8358 0.9147 0.4699; 0.6554 0.4938 0.7180; 0.8295 0.7476 0.7222; 0.6648 0.6654 0.9792; 0.8197 0.9237 0.9686"}}, "run_times": ["one route's r²SCAN+rVV10 relaxations and elastic bands in our DFT code, with starts and steps from PET-MAD (96 atoms): 712 s on 8 vCPUs (AMD EPYC 9755).", "a search for paths with PET-MAD, and its r²SCAN+rVV10 saddles in our DFT code, 2 runs (96 atoms): 2,884 to 6,350 s each on 16 vCPUs (AMD EPYC 9755).", "r²SCAN+rVV10 single points in our DFT code, with a search for lower electronic states and Bader charges (96 atoms): 1,111 s on 8 vCPUs (AMD EPYC 9755).", "the phases, bands and saddle relaxed again in r²SCAN, in our DFT code, with steps from PET-MAD (96 atoms): 613 s on 8 vCPUs (AMD EPYC 9755).", "r²SCAN single points in our DFT code, with a search for lower electronic states (96 atoms): 445 s on 8 vCPUs (AMD EPYC 9755).", "the phases, bands and saddle relaxed again in PBEsol, in our DFT code, with steps from PET-MAD (96 atoms): 423 s on 8 vCPUs (AMD EPYC 9755).", "PBEsol single points in our DFT code, with a search for lower electronic states (96 atoms): 145 s on 8 vCPUs (AMD EPYC 9755).", "the phases, bands and saddle relaxed again in LDA, in our DFT code, with steps from PET-MAD (96 atoms): 458 s on 8 vCPUs (AMD EPYC 9755).", "LDA single points in our DFT code, with a search for lower electronic states (96 atoms): 112 s on 8 vCPUs (AMD EPYC 9755).", "HSE06 single points in our DFT code, with a search for lower electronic states (96 atoms): 42 s on one H100.", "r²SCAN+rVV10 single points in our DFT code, with a search for lower electronic states and Berry phases (96 atoms): 600 s on 8 vCPUs (AMD EPYC 9755).", "r²SCAN single points in our DFT code, with a search for lower electronic states and Berry phases (96 atoms): 684 s on 8 vCPUs (AMD EPYC 9755).", "PBEsol single points in our DFT code, with a search for lower electronic states and Berry phases (96 atoms): 193 s on 8 vCPUs (AMD EPYC 9755).", "LDA single points in our DFT code, with a search for lower electronic states and Berry phases (96 atoms): 137 s on 8 vCPUs (AMD EPYC 9755)."]}